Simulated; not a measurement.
{"formula": "ZnSiO3", "space_group": "Pbca", "property": "orbital make-up of the electronic states", "method": {"name": "r²SCAN, with Löwdin's projections of the states", "program": "our DFT code", "known_error": "In our tests on 61 crystals, our DFT code and VASP agreed within 0.05 eV on a centre and 1 point on a share nine times in ten, but another choice of orbitals often changes a share by 10 to 60% of itself, and typically moves a centre by 0.1 eV, or by 0.3 for an early metal's d and 0.7 for a metal's p."}, "notes": ["Our DFT code projects the states on free atoms' orbitals, made orthogonal by Löwdin's method, and our own script averages over energy, so counts and shares are approximate.", "A shell's centre is the mean energy of the middle 80% of its filled states, over all its element's atoms, and its marks are the means around their 10% and 90% points. Its count includes its share of the bonds, so a formally empty shell has one too.", "What a shell has below the lowest energy that is counted, as in the 2s bands of N, O and F, is left out, so its count can be short.", "In our tests against measurement (in arXiv:1505.05245 and arXiv:2007.11150), r²SCAN put the d states of Zn and Cd 1.6 to 3.2 eV too high.", "Energies are from the valence-band top, and states are counted down to −12 eV, or −17 for Zn 3d. A shell may have gaps between its marks, so its centre is a mean and needn't be a level. Weight in a distant band can pull a mark far out, and the centre too.", "The shares of the highest filled and the lowest empty state are means over any states that are degenerate with them. Those within 0.3 eV can differ, since a flatter band nearby can outweigh that state.", "The remaining notes are on the crystal's structure and ground state.", "The measured crystal that matches it was made under high pressure, and may be only metastable at normal pressure.", "The gap in r²SCAN is typically 20 to 30% too narrow, by our tests."], "caution": "Some of these results are doubtful; see the notes after them.", "values": {"filled_shells": {"Zn 3d": {"electrons_per_atom": 9.9, "centre_eV": -3.91, "lower_mark_eV": -5.2, "upper_mark_eV": -1.8}, "Si 3p": {"electrons_per_atom": 0.9, "centre_eV": -4.61, "lower_mark_eV": -6.7, "upper_mark_eV": -1.7}, "O 2p": {"electrons_per_atom": 5.2, "centre_eV": -2.88, "lower_mark_eV": -6.3, "upper_mark_eV": -0.5}}, "shares_within_0.3_eV_of_the_valence_band_top_percent": {"O 2p": 79, "Zn 3d": 18, "Si 3p": 1, "the rest": 2}, "shares_within_0.3_eV_of_the_conduction_band_bottom_percent": {"O 2p": 5, "Si 3p": 1, "Zn 3d": 1, "the rest": 93}, "shares_of_the_highest_filled_state_percent": {"O 2p": 79, "Zn 3d": 19, "Si 3p": 1, "the rest": 2}, "shares_of_the_lowest_empty_state_percent": {"O 2p": 3, "Zn 3d": 1, "the rest": 96}}, "structure": {"cell": {"a": 5.295, "b": 18.203, "c": 9.198}, "sites": [["Zn", "8c", 0.0857, 0.1262, 0.1415], ["Zn", "8c", 0.0889, 0.1237, 0.4852], ["Si", "8c", 0.0951, 0.7251, 0.6643], ["Si", "8c", 0.2186, 0.0272, 0.8339], ["O", "8c", 0.0663, 0.552, 0.715], ["O", "8c", 0.0974, 0.6852, 0.1662], ["O", "8c", 0.1234, 0.6882, 0.5057], ["O", "8c", 0.161, 0.1966, 0.757], ["O", "8c", 0.2114, 0.5675, 0.985], ["O", "8c", 0.2211, 0.5623, 0.3392]], "relaxed_in": "r²SCAN", "starting_structure": "a measured one from the Crystallography Open Database"}, "ground_state": {"method": "r²SCAN", "program": "our DFT code", "energy_above_hull_meV_per_atom": 29, "magnetic_order": "none"}, "notes_on_the_results": {"notes": ["The rest of the states lies in shells that aren't named, such as most elements' outer s, or in no orbital, as between the atoms. At the conduction-band bottom it is so large that the named shells are a poor description. Most metals' empty p shells aren't projected on, so their neighbours' counts and shares take in part of that weight."]}, "run_times": {"this_property": ["Our DFT code, r²SCAN single point with density of states (80 atoms, 45 k-points, 198-point k-mesh for the density of states): 2.5 min on 16 vCPUs (AMD EPYC)."]}}